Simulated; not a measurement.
{"formula": "Li3CrF6", "space_group": "C2/c", "property": "refractive index and optical absorption", "method": {"name": "r²SCAN+U by independent particles, moved to HSE06's gap, without excitons, local fields, phonons or spin–orbit coupling", "program": "dft", "known_error": "We have no test on magnets, and in our tests on 54 other crystals with direct gaps over 1.2 eV, it missed the refractive index measured below the gap by 3% on average."}, "notes": ["In a magnet one shift for all transitions is crude, and those within an ion's own shell, which colour many such crystals, are missing.", "The onsets share the error of HSE06's gap. In our tests on 44 magnetic insulators of 3d metals, HSE06 missed the measured gap, mostly an edge of absorption, by 0.7 eV on average, and was usually too wide.", "The remaining notes are on the crystal's structure and ground state.", "In our tests on five chlorides and bromides, the gap in r²SCAN with a U was up to 1.5 eV too narrow. We have tested no fluoride, whose gap may be several eV too narrow.", "r²SCAN+U can choose the wrong magnetic order, or give one to a crystal that really has none."], "caution": "The crystal's structure or ground state is in some doubt; see the notes after the results.", "values": {"refractive_index_at_long_wavelengths": 1.46, "electronic_permittivity": 2.12, "refractive_index_at_589_nm": 1.46, "refractive_index_at_589_nm_by_polarisation": {"at 13° from a": 1.45, "at 18° from c": 1.47, "along b": 1.47}, "birefringence_at_long_wavelengths": 0.014, "birefringence_at_589_nm": 0.015, "abbe_number": 78, "onset_of_direct_absorption_at_1_per_μm_eV": 6.08, "onset_above_band_gap_eV": 0.23, "onset_of_direct_absorption_at_10_per_μm_eV": 8.59, "direct_absorption_at_589_nm_per_μm": 0, "efficiency_of_an_ideal_solar_cell_0.5_μm_thick_by_direct_absorption_percent": 0.0}, "structure": {"cell": {"a": 14.241, "b": 8.577, "c": 9.935, "beta": 95.62}, "sites": [["Li", "4e", 0, 0.1858, 0.25], ["Li", "8f", 0.0203, 0.3482, 0.5318], ["Li", "8f", 0.1417, 0.1505, 0.7705], ["Li", "8f", 0.1682, 0.2967, 0.0495], ["Li", "8f", 0.2023, 0.1427, 0.4322], ["Cr", "4a", 0, 0, 0], ["Cr", "8f", 0.1622, 0.4975, 0.2926], ["F", "8f", 0.0731, 0.166, 0.4336], ["F", "8f", 0.0738, 0.0055, 0.1696], ["F", "8f", 0.0776, 0.163, 0.9379], ["F", "8f", 0.0804, 0.4905, 0.9345], ["F", "8f", 0.091, 0.3387, 0.193], ["F", "8f", 0.0971, 0.3408, 0.6918], ["F", "8f", 0.232, 0.3376, 0.8858], ["F", "8f", 0.24, 0.3432, 0.3903], ["F", "8f", 0.2497, 0.4785, 0.1566]], "relaxed_in": "r²SCAN+U (U = 1 eV on Cr)", "starting_structure": "a calculated one from the Materials Project"}, "ground_state": {"method": "r²SCAN+U", "program": "dft", "energy_above_hull_meV_per_atom": 0, "magnetic_order": "ferromagnetic", "kind_of_order_is_decided_in_this_method": false}, "notes_on_the_results": {"notes": ["Every transition is moved up by 1.78 eV, which makes the least direct gap 5.85 eV, as in HSE06. That is also its band gap.", "The transition across r²SCAN+U's least direct gap, at Γ, is forbidden or nearly so: its Kane energy 2|p|²/m is under 0.01 eV. The first transition at that point whose mean Kane energy is 1 eV or more lies 2.88 eV higher.", "Some polarisation reaches 1 per μm at 6.06 eV, and at 6.16 eV all of them do, a spread of 0.10 eV. The first polarisation lies perpendicular to the ab plane and the last at 35° from a, 54° apart.", "Up to 13 eV, the mean ε₂, smoothed by 0.1 eV, has a peak of 2.7 at 10.0 eV.", "The remaining notes are on the crystal's structure and ground state.", "The magnetic order is undecided, since the lowest states are too close to rank with confidence."]}, "run_times": {"this_property": ["HSE06 single point with band energies (60 atoms, 15 k-points, bands at 6 k-points, spin-polarised): 1.9 min on 32 vCPUs (Intel Xeon).", "r²SCAN+U single point with independent-particle optics (60 atoms, 72 k-points, 36-point k-mesh for the optics, 380 bands, k·p interpolation between the k-points, spin-polarised): 90 s on 16 vCPUs (AMD EPYC).", "r²SCAN+U single point with independent-particle optics (60 atoms, 72 k-points, 1 k-point for the optics, 121 empty bands, spin-polarised): 2.6 min on 16 vCPUs (Intel Xeon).", "Together these used 2.1 vCPU-hours."]}}